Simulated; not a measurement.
{"material": "amorphous SiO₂/largely crystalline HfO₂ with an oxide layer of 75% Po and 25% La", "family": "dipole layers between amorphous silica and largely crystalline hafnia", "design": {"dopant": "La", "codopant": "Po", "share": 75}, "added_cations_1e14_per_cm2": {"La": 1.81, "Po": 5.44}, "method": "Learned potentials made this structure. NEP89 quenched the two films, and PET-MAD relaxed them, and then, with every mass set to 25 u, melted the middle of the stack at 5000 K, held it at 3200 K for 4.5 ps, cooled it to 1400 K in 9 ps and then to 100 K, and relaxed it. r²SCAN at 500 eV (PAW, Γ point, dipole correction) then relaxed it for up to 12 steps, towards 0.12 eV/Å. Atoms tagged 0 stayed where the potentials put them, and those tagged 2 moved as one body. The undoped stacks' and crystalline oxides' values were calculated beforehand in the DFT code, with the same PAW files. A threshold shift is the vacuum step of a blank, which is the same stack with a layer of HfO₂, less this stack's.", "check_against_measurements": "This method missed its check: for six elements, differences between mean shifts were 0.32 V off, where 0.25 was allowed and predicting no change gives 0.44. That supports a large change's direction, and not its size. The other quantities are unchecked. No measured shift was compared for Po.", "limits": "There is no silicon channel, gate metal or fixed charge, and the layer was put at the interface by hand. The potentials have no explicit long-range electrostatics. PET-MAD's energies favour large dipoles more than r²SCAN's do, so it probably exaggerates differences between layers. The slab's free faces can set its gap. The melt's height is fixed by an assumed volume for each oxide, which the added thickness mostly repeats.", "note": "This is one small glass. Its step scatters from glass to glass by 0.6 to 1.2 V, depending on the layer, so only the mean of many is a prediction. A state's shares are as the DFT code divides it among the atoms, and another division would give other shares.", "zero_of_the_shifts": "The blank only adds HfO₂ to HfO₂, which should shift nothing, yet its vacuum step lies 0.26 ± 0.05 V from that of the stack with no layer, for an unknown cause. So the zero of these shifts is unsure by about that much, and those from the blank were mostly more negative than the measured ones.", "threshold_shift_of_all_cells_V": {"mean": -0.697, "standard_error": 0.066, "cells": 127, "mean_from_the_stack_with_no_layer": -0.438}, "r2SCAN": {"vacuum_step_hafnia_less_silica_eV": -0.606, "slab_gap_eV": 2.449, "highest_filled_state_shares": {"Si": 0.0, "O": 0.94, "Hf": 0.06, "La": 0.0, "Po": 0.0}, "lowest_empty_state_shares": {"Si": 0.02, "O": 0.47, "Hf": 0.0, "La": 0.01, "Po": 0.5}, "threshold_shift_V": -1.326, "largest_force_left_eV_per_angstrom": 0.12, "dopants": {"La": {"effective_coordination_number": 4.58, "oxygen_bond_angstrom": 2.362, "share_of_its_oxygens_on_Si": 0.27, "share_of_its_oxygens_on_Hf": 0.55}, "Po": {"effective_coordination_number": 3.77, "oxygen_bond_angstrom": 2.076, "share_of_its_oxygens_on_Si": 0.37, "share_of_its_oxygens_on_Hf": 0.26}}, "Si_O_Si_bridges": 42, "oxygens_on_one_Si": 12, "O_O_bonds": 0}, "structure_from_the_learned_potentials": {"cell_angstrom": [10.5, 10.5, 30.0], "elements": "Si O O O O Si Si O O O Si O Si O O Si Si O Si Si O O O O O O O Si O O Si O O O O O O O Si O Si Si O O Si O Si O O O O Si O O O O Si O O O Si O O Si O O Si O O Si Si Si O Hf Hf O O O O O O O O Hf O Hf O O O O O Hf O Hf O Hf O O O O O Hf Hf O O Hf Hf O O O O O Hf Hf O O O O Hf Hf O O O O Hf Hf O O O O Hf Hf O O Hf Hf O Hf Hf O O O Hf O O La O O O Po O O O La O Po O Po O Po O Po O O Po O O", "tags": "00000101101101110010101010110010110000110110010101101101111000011010010022122212111111222121212112212111221211122211112212211211122222211221221111111111111111111111111", "positions_angstrom": [[2.89, 8.423, 5.99], [7.888, 6.806, 6.339], [8.286, 2.009, 7.317], [9.665, 8.575, 5.842], [4.387, 8.602, 5.415], [6.363, 9.977, 13.424], [6.776, 9.222, 8.872], [5.068, 3.941, 10.472], [6.505, 4.069, 12.852], [8.072, 8.752, 8.008], [10.037, 5.933, 14.422], [10.097, 3.84, 9.822], [1.938, 3.24, 7.057], [7.419, 10.407, 9.751], [3.36, 0.872, 18.76], [9.151, 5.145, 10.042], [1.843, 8.073, 8.531], [3.144, 2.26, 6.578], [2.526, 8.259, 11.606], [1.388, 6.0, 6.532], [6.155, 1.8, 10.717], [4.971, 0.527, 5.825], [5.125, 8.935, 17.17], [1.742, 9.541, 5.633], [1.098, 2.069, 10.844], [8.966, 5.626, 8.527], [6.225, 8.183, 9.998], [6.233, 4.708, 11.42], [0.643, 9.047, 7.99], [0.4, 2.81, 6.753], [10.278, 1.179, 10.417], [2.182, 4.626, 6.294], [6.399, 8.482, 12.736], [6.97, 3.16, 18.956], [7.006, 9.18, 5.58], [5.868, 2.868, 6.269], [1.496, 6.551, 8.064], [10.315, 5.756, 6.235], [10.482, 9.601, 17.565], [4.111, 8.33, 11.584], [8.16, 8.385, 6.414], [7.472, 0.933, 10.986], [6.84, 10.101, 14.941], [10.125, 0.452, 6.363], [8.85, 5.644, 6.903], [7.711, 4.912, 10.702], [0.329, 9.528, 6.452], [2.031, 8.322, 10.08], [4.987, 1.571, 8.329], [8.85, 1.772, 10.954], [10.17, 0.349, 18.586], [9.874, 1.693, 7.334], [10.38, 10.17, 10.938], [7.45, 0.314, 12.495], [2.157, 7.042, 5.555], [3.174, 0.434, 15.37], [5.631, 7.8, 11.458], [1.926, 6.898, 12.218], [0.034, 3.042, 16.072], [5.635, 9.435, 7.745], [4.702, 1.822, 6.736], [6.578, 3.609, 8.631], [3.113, 8.473, 7.607], [0.916, 5.682, 11.889], [1.787, 4.593, 11.06], [1.97, 3.516, 8.642], [1.167, 3.503, 10.048], [10.328, 1.296, 8.819], [8.047, 4.34, 6.439], [5.573, 2.697, 9.504], [7.188, 3.207, 7.161], [5.518, 9.542, 6.132], [3.466, 1.958, 22.757], [10.465, 0.488, 24.15], [6.938, 10.171, 17.033], [6.961, 1.958, 22.762], [5.21, 4.445, 24.527], [5.216, 6.886, 24.578], [5.373, 8.507, 20.77], [5.217, 9.695, 24.523], [7.089, 8.674, 18.686], [1.517, 5.901, 20.791], [8.744, 0.605, 20.644], [3.485, 10.132, 17.226], [0.531, 5.118, 13.355], [5.213, 7.659, 18.931], [10.462, 4.486, 22.57], [10.46, 7.209, 22.765], [10.47, 9.737, 22.566], [4.667, 5.368, 15.373], [1.718, 9.692, 24.521], [7.136, 4.575, 20.376], [3.462, 4.486, 22.572], [3.325, 4.483, 20.392], [10.463, 1.96, 22.764], [0.039, 4.485, 20.425], [0.21, 8.383, 18.755], [3.463, 7.207, 22.768], [8.711, 4.445, 24.526], [1.491, 0.568, 20.704], [6.968, 7.205, 22.759], [3.213, 10.213, 20.523], [1.944, 7.171, 19.31], [1.749, 3.318, 20.905], [1.717, 1.634, 24.574], [3.466, 0.488, 24.149], [5.171, 1.955, 19.135], [8.709, 6.89, 24.585], [2.513, 4.261, 16.085], [9.607, 7.35, 13.837], [8.713, 8.583, 20.937], [3.469, 9.732, 22.567], [6.964, 5.739, 24.154], [8.712, 3.075, 23.052], [5.192, 3.569, 20.882], [7.237, 6.487, 16.381], [5.269, 1.075, 17.1], [3.309, 8.831, 18.981], [6.962, 0.49, 24.153], [8.713, 8.325, 23.05], [8.186, 1.362, 16.966], [1.711, 4.442, 24.526], [8.717, 9.698, 24.518], [8.73, 3.277, 20.935], [8.61, 1.831, 19.018], [1.713, 8.323, 23.05], [0.375, 6.109, 15.827], [3.86, 3.504, 18.687], [6.873, 0.597, 18.946], [5.211, 1.638, 24.58], [5.212, 3.077, 23.052], [5.216, 8.323, 23.051], [1.707, 6.884, 24.58], [6.964, 9.735, 22.569], [10.458, 5.738, 24.156], [7.08, 9.789, 20.5], [2.744, 7.087, 17.271], [1.714, 3.076, 23.05], [3.46, 5.737, 24.157], [1.703, 8.535, 20.918], [8.711, 1.638, 24.579], [6.964, 4.483, 22.571], [10.437, 9.855, 20.478], [3.792, 6.325, 19.66], [4.898, 0.094, 13.072], [8.606, 6.948, 18.054], [5.635, 6.216, 11.628], [8.927, 5.633, 19.976], [1.423, 9.781, 16.891], [4.674, 3.373, 16.008], [10.104, 3.173, 18.822], [10.359, 0.675, 13.904], [6.43, 6.078, 19.227], [8.779, 2.314, 14.98], [1.929, 9.421, 12.603], [10.261, 9.467, 12.929], [6.678, 3.722, 15.513], [1.315, 3.203, 17.592], [1.217, 5.051, 18.581], [6.788, 5.63, 14.604], [9.078, 9.196, 16.855], [3.184, 1.07, 13.542], [10.102, 6.102, 10.997], [8.81, 4.873, 14.606], [2.489, 6.222, 15.542], [4.11, 2.787, 14.091], [5.063, 0.687, 20.694]]}, "structure_after_r2SCAN": {"cell_angstrom": [10.5, 10.5, 30.0], "elements": "Si O O O O Si Si O O O Si O Si O O Si Si O Si Si O O O O O O O Si O O Si O O O O O O O Si O Si Si O O Si O Si O O O O Si O O O O Si O O O Si O O Si O O Si O O Si Si Si O Hf Hf O O O O O O O O Hf O Hf O O O O O Hf O Hf O Hf O O O O O Hf Hf O O Hf Hf O O O O O Hf Hf O O O O Hf Hf O O O O Hf Hf O O O O Hf Hf O O Hf Hf O Hf Hf O O O Hf O O La O O O Po O O O La O Po O Po O Po O Po O O Po O O", "tags": "00000101101101110010101010110010110000110110010101101101111000011010010022122212111111222121212112212111221211122211112212211211122222211221221111111111111111111111111", "positions_angstrom": [[2.89, 8.423, 5.99], [7.888, 6.806, 6.339], [8.286, 2.009, 7.317], [9.665, 8.575, 5.842], [4.387, 8.602, 5.415], [6.251, 9.915, 13.336], [6.776, 9.222, 8.872], [5.002, 3.917, 10.414], [6.374, 3.932, 12.794], [8.072, 8.752, 8.008], [9.913, 5.756, 14.386], [10.072, 3.797, 9.798], [1.938, 3.24, 7.057], [7.414, 10.371, 9.788], [3.066, 0.433, 18.707], [9.116, 5.091, 10.03], [1.843, 8.073, 8.531], [3.144, 2.26, 6.578], [2.486, 8.183, 11.61], [1.388, 6.0, 6.532], [6.166, 1.806, 10.682], [4.971, 0.527, 5.825], [4.83, 8.62, 17.003], [1.742, 9.541, 5.633], [1.086, 2.022, 10.837], [8.966, 5.626, 8.527], [6.182, 8.145, 9.943], [6.185, 4.629, 11.389], [0.643, 9.047, 7.99], [0.4, 2.81, 6.753], [10.269, 1.117, 10.416], [2.182, 4.626, 6.294], [6.393, 8.44, 12.635], [6.633, 2.746, 18.838], [7.006, 9.18, 5.58], [5.868, 2.868, 6.269], [1.496, 6.551, 8.064], [10.315, 5.756, 6.235], [10.182, 9.221, 17.472], [4.069, 8.199, 11.576], [8.16, 8.385, 6.414], [7.458, 0.927, 10.999], [6.651, 9.982, 14.868], [10.125, 0.452, 6.363], [8.85, 5.644, 6.903], [7.685, 4.82, 10.695], [0.329, 9.528, 6.452], [2.001, 8.287, 10.083], [4.987, 1.571, 8.329], [8.855, 1.73, 10.98], [9.903, -0.043, 18.52], [9.874, 1.693, 7.334], [10.337, 10.11, 10.918], [7.359, 0.322, 12.505], [2.157, 7.042, 5.555], [2.917, -0.02, 15.21], [5.602, 7.732, 11.397], [1.85, 6.833, 12.216], [-0.168, 2.747, 15.932], [5.635, 9.435, 7.745], [4.702, 1.822, 6.736], [6.578, 3.609, 8.631], [3.113, 8.473, 7.607], [0.858, 5.608, 11.874], [1.755, 4.547, 11.044], [1.97, 3.516, 8.642], [1.141, 3.454, 10.034], [10.328, 1.296, 8.819], [8.047, 4.34, 6.439], [5.563, 2.688, 9.48], [7.188, 3.207, 7.161], [5.518, 9.542, 6.132], [3.134, 1.408, 22.646], [10.133, -0.063, 24.039], [6.68, 9.818, 16.952], [6.629, 1.407, 22.65], [4.878, 3.894, 24.416], [4.884, 6.336, 24.467], [5.025, 8.004, 20.644], [4.885, 9.144, 24.412], [6.697, 8.271, 18.582], [1.212, 5.405, 20.69], [8.422, 0.096, 20.564], [3.174, 9.759, 17.115], [0.456, 4.999, 13.308], [4.856, 7.207, 18.778], [10.13, 3.935, 22.459], [10.128, 6.658, 22.654], [10.138, 9.186, 22.455], [4.557, 5.135, 15.496], [1.386, 9.141, 24.41], [6.8, 4.113, 20.29], [3.131, 3.936, 22.46], [2.996, 4.033, 20.336], [10.131, 1.41, 22.653], [-0.269, 4.006, 20.335], [-0.074, 7.973, 18.622], [3.131, 6.656, 22.656], [8.379, 3.895, 24.414], [1.193, 0.062, 20.656], [6.636, 6.654, 22.647], [2.909, 9.699, 20.441], [1.645, 6.692, 19.194], [1.426, 2.828, 20.762], [1.385, 1.083, 24.462], [3.134, -0.063, 24.037], [4.851, 1.505, 19.124], [8.377, 6.339, 24.474], [2.383, 3.832, 16.068], [9.582, 7.233, 13.838], [8.375, 8.062, 20.773], [3.137, 9.181, 22.455], [6.632, 5.188, 24.043], [8.38, 2.525, 22.941], [4.869, 3.042, 20.779], [7.145, 6.2, 16.353], [4.945, 0.815, 17.014], [2.997, 8.392, 18.845], [6.63, -0.061, 24.041], [8.381, 7.774, 22.938], [7.905, 1.029, 16.905], [1.379, 3.891, 24.415], [8.385, 9.148, 24.406], [8.384, 2.748, 20.8], [8.311, 1.411, 18.992], [1.381, 7.772, 22.938], [0.261, 5.837, 15.78], [3.519, 3.068, 18.614], [6.566, 0.194, 18.863], [4.879, 1.088, 24.469], [4.88, 2.527, 22.941], [4.884, 7.773, 22.94], [1.375, 6.333, 24.468], [6.632, 9.184, 22.458], [10.127, 5.187, 24.044], [6.73, 9.325, 20.404], [2.64, 6.618, 17.217], [1.382, 2.525, 22.939], [3.128, 5.186, 24.046], [1.394, 8.026, 20.796], [8.379, 1.087, 24.468], [6.632, 3.932, 22.459], [10.129, 9.385, 20.39], [3.474, 5.873, 19.604], [4.786, -0.003, 12.936], [8.303, 6.614, 18.201], [5.646, 6.155, 11.595], [8.588, 5.134, 19.967], [1.115, 9.389, 16.773], [4.652, 3.138, 16.214], [9.819, 2.732, 18.703], [10.11, 0.296, 13.934], [6.1, 5.64, 19.153], [8.528, 1.989, 14.944], [1.87, 9.334, 12.591], [10.19, 9.206, 12.835], [6.6, 3.484, 15.494], [1.034, 2.815, 17.499], [0.86, 4.666, 18.435], [6.637, 5.376, 14.608], [8.732, 8.873, 16.819], [3.123, 0.935, 13.557], [10.052, 6.055, 10.988], [8.664, 4.718, 14.439], [2.362, 5.772, 15.489], [4.14, 2.477, 14.339], [4.783, 0.165, 20.628]]}, "run_times": ["melt and quench of 2 cells with the learned potential PET-MAD, 64 runs (167 atoms): 2,121 to 5,614 s each on 4 vCPUs (AMD EPYC, Intel Xeon).", "r²SCAN relaxation, 128 runs (167 atoms): 525 to 2,650 s each on 16 vCPUs (AMD EPYC, Intel Xeon).", "HSE06 single point, 4 runs (167 atoms): 605 to 1,013 s each on 16 vCPUs (AMD EPYC)."]}